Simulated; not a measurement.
{"formula": "RbKGa3", "space_group": "I4/mmm", "property": "effective masses", "method": {"name": "r²SCAN without spin–orbit coupling or phonons, as the bare bands' conductivity masses, averaged over each edge's carriers at 300 K", "program": "The DFT code and BoltzTraP2 26.3.1", "known_error": "In our tests against HSE06 with spin–orbit coupling, r²SCAN's mean masses were 8% off for the electrons of 12 semiconductors and 13% off for the holes of nine, which were mostly too light."}, "notes": ["A carrier's mass is the harmonic mean over directions.", "The distance to the next band is the least at one k-point, among the states within 0.1 eV of the edge.", "Coordinates of k are in the reciprocal axes of the conventional cell."], "caution": "The crystal's structure or ground state is in some doubt; see the notes after the results.", "structure": {"cell": {"a": 6.127, "c": 15.174}, "sites": [["Rb", "4e", 0, 0, 0.3884], ["K", "4d", 0, 0.5, 0.25], ["Ga", "4e", 0, 0, 0.1345], ["Ga", "8i", 0.2933, 0, 0]], "relaxed_in": "r²SCAN", "starting_structure": "a calculated one from the Open Quantum Materials Database"}, "values": {"electron_mass_mₑ": 0.3, "electron_masses_by_direction_mₑ": {"in the ab plane": 0.32, "along c": 0.28}, "electron_density_of_states_mass_mₑ": 0.79, "effective_density_of_conduction_states_at_300_K_per_cm3": 1.8e+19, "conduction_bottom_at": "near k = (0.4, 0.4, 1)", "distance_to_the_next_conduction_band_eV": 0.65, "hole_mass_mₑ": 0.96, "hole_masses_by_direction_mₑ": {"in the ab plane": 0.97, "along c": 0.94}, "hole_density_of_states_mass_mₑ": 3.3, "effective_density_of_valence_states_at_300_K_per_cm3": 1.5e+20, "valence_top_at": "near k = (0.36, 0.36, 0)", "distance_to_the_next_valence_band_eV": 0.28}, "ground_state": {"method": "r²SCAN", "program": "dft", "energy_above_hull_meV_per_atom": 2, "magnetic_order": "none"}, "notes_on_the_results": {"notes": ["The remaining notes are on the crystal's structure and ground state.", "In r²SCAN, a gap as narrow as this crystal's is often half the real one, or less."]}, "run_times": {"this_property": ["r²SCAN single point with band energies, 2 runs (10 atoms, 75 k-points): 7 s (bands at 1 k-point) and 18 s (bands at 27 k-points) on 4 vCPUs.", "r²SCAN single point with band energies, 5 runs (10 atoms, 75 k-points): from 8 s (bands at 247 k-points) to 40 s (bands at 320 k-points) on 16 vCPUs, summing to 2.0 min.", "BoltzTraP2, band interpolation and Boltzmann transport (10 atoms, 5 bands, 648 irreducible k-points): 11 s on 4 vCPUs (Intel Xeon).", "Together these used 34 vCPU-minutes."]}}